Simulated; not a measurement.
{"formula": "CsAlF4·2H2O", "space_group": "C2/c", "property": "phonon spectrum", "method": {"name": "harmonic phonons by finite displacements in r²SCAN", "program": "The DFT code for the forces and phonopy 4.13 for the interpolation, with our own scripts for the force constants and sums", "known_error": "In our tests of r²SCAN on insulators without moments, the highest optical frequency at Γ, without any longitudinal shift, was typically 1.3% from the measured one (91 crystals) and the entropy at 298 K 1.2% (62), with nine in ten within about 6 and 4%, but one soft polar mode was 30% too low."}, "notes": ["The force constants are from frozen waves at 6 distinct wavevectors, on a superlattice that is at least 13 Å across.", "The LO–TO splitting is from Born charges and ε∞ found by perturbation theory with r²SCAN.", "The optical frequencies at Γ are without the shift of the longitudinal modes.", "The sums over the modes are given whether or not the crystal survives to each temperature, and leave out anharmonicity and thermal expansion.", "An instability between the calculated wavevectors could be missed, as could a weak one to a uniform strain.", "The Debye temperature is that of a Debye spectrum with the same mean frequency, and can lie far from the usual one, which rests on the sound waves.", "The dispersion's lines are in the reciprocal axes of the conventional cell, and run from Γ up to the wave that doubles the primitive cell. A point with * is interpolated, which is least sure for the lowest branches, and can make a real mode imaginary. At ζ = 0 the longitudinal modes have their shift for that direction.", "Wavevectors q are in the reciprocal axes of the conventional cell.", "The remaining notes are on the crystal's structure and ground state.", "The gap in r²SCAN is typically 20 to 30% too narrow, by our tests."], "structure": {"cell": {"a": 11.498, "b": 6.65, "c": 8.828, "beta": 123.4}, "sites": [["Cs", "4e", 0, 0.2269, 0.25], ["Al", "4c", 0.25, 0.25, 0], ["O", "8f", 0.1425, 0.3423, 0.7517], ["H", "8f", 0.0548, 0.2731, 0.6623], ["H", "8f", 0.1829, 0.4054, 0.689], ["F", "8f", 0.092, 0.1695, 0.9757], ["F", "8f", 0.2313, 0.4964, 0.0709]], "relaxed_in": "r²SCAN", "starting_structure": "a calculated one from the Materials Project"}, "values": {"has_imaginary_modes": false, "highest_frequency_cm-1": 3331, "optical_frequencies_at_gamma_cm-1": [54, 65, 66, 70, 82, 86, 95, 97, 98, 103, 104, 147, 155, 167, 187, 206, 207, 211, 220, 280, 280, 288, 294, 310, 317, 318, 328, 344, 347, 348, 373, 377, 388, 390, 391, 402, 439, 522, 535, 541, 545, 575, 588, 610, 625, 742, 749, 786, 799, 824, 826, 830, 839, 912, 920, 939, 943, 1672, 1681, 1695, 1700, 3201, 3219, 3221, 3223, 3249, 3261, 3275, 3316], "highest_longitudinal_frequency_at_gamma_cm-1": 3331, "frequencies_at_zone_boundary_cm-1": {"q = (1/2, 1/2, 0)": [34, 42, 52, 52, 65, 68, 78, 82, 86, 95, 108, 113, 123, 125, 134, 144, 174, 175, 208, 211, 218, 219, 250, 262, 290, 293, 319, 319, 328, 328, 339, 343, 360, 364, 370, 381, 397, 410, 428, 449, 506, 524, 560, 571, 578, 584, 617, 626, 752, 754, 806, 821, 823, 830, 836, 838, 916, 923, 935, 948, 1670, 1678, 1695, 1704, 3210, 3213, 3225, 3238, 3262, 3269, 3294, 3316], "q = (1, 0, 0)": [39, 40, 42, 59, 65, 68, 77, 80, 85, 95, 99, 108, 115, 124, 156, 158, 161, 204, 206, 211, 226, 228, 235, 283, 284, 294, 298, 302, 328, 331, 339, 349, 361, 361, 370, 381, 392, 429, 448, 449, 523, 529, 530, 537, 580, 581, 625, 646, 769, 770, 790, 802, 803, 826, 844, 844, 915, 929, 935, 952, 1667, 1676, 1702, 1702, 3199, 3215, 3229, 3247, 3263, 3274, 3298, 3330], "q = (0, 0, 1/2)": [39, 39, 46, 46, 62, 62, 82, 82, 89, 89, 98, 98, 117, 117, 137, 137, 172, 172, 211, 211, 220, 220, 271, 271, 292, 292, 318, 318, 332, 332, 355, 355, 369, 369, 372, 372, 390, 390, 448, 448, 509, 509, 571, 571, 587, 587, 616, 616, 745, 745, 790, 790, 826, 826, 835, 835, 924, 924, 935, 935, 1685, 1685, 1697, 1697, 3210, 3210, 3227, 3227, 3261, 3261, 3313, 3313], "q = (1, 0, 1/2)": [45, 45, 53, 53, 59, 59, 78, 78, 104, 104, 110, 110, 131, 131, 146, 146, 175, 175, 210, 210, 218, 218, 249, 249, 289, 289, 306, 306, 330, 330, 345, 345, 361, 361, 387, 387, 408, 408, 429, 429, 524, 524, 558, 558, 573, 573, 632, 632, 773, 773, 794, 794, 819, 819, 843, 843, 914, 914, 949, 949, 1674, 1674, 1699, 1699, 3208, 3208, 3245, 3245, 3263, 3263, 3318, 3318], "q = (1/2, 1/2, 1/2)": [47, 47, 52, 53, 61, 68, 72, 73, 89, 94, 98, 104, 122, 123, 133, 144, 156, 200, 204, 209, 223, 228, 252, 283, 288, 296, 297, 316, 326, 328, 336, 346, 358, 373, 377, 382, 384, 414, 420, 452, 528, 533, 537, 541, 581, 591, 623, 628, 754, 754, 809, 815, 823, 831, 834, 837, 914, 928, 938, 947, 1676, 1677, 1696, 1700, 3212, 3220, 3225, 3247, 3252, 3262, 3279, 3327]}, "dispersion_cm-1": {"(ζ, 0, 0)": {"ζ = 0": [0, 0, 0, 54, 65, 66, 71, 86, 93, 95, 97, 98, 103, 104, 147, 155, 167, 187, 206, 207, 211, 220, 280, 288, 294, 299, 310, 317, 318, 342, 344, 347, 348, 373, 379, 388, 391, 402, 409, 439, 522, 539, 541, 545, 587, 588, 625, 642, 749, 770, 786, 799, 826, 830, 830, 839, 912, 920, 943, 951, 1673, 1681, 1695, 1700, 3201, 3221, 3223, 3227, 3249, 3275, 3316, 3330], "ζ = 1/2*": [29, 40, 47, 58, 59, 61, 74, 87, 92, 98, 101, 105, 118, 129, 132, 153, 175, 177, 207, 209, 221, 221, 243, 284, 285, 293, 305, 323, 334, 335, 342, 344, 355, 363, 373, 386, 395, 408, 431, 447, 517, 531, 540, 544, 586, 595, 616, 644, 757, 770, 791, 794, 819, 826, 838, 842, 917, 919, 941, 951, 1670, 1678, 1699, 1701, 3200, 3217, 3227, 3244, 3262, 3262, 3307, 3331], "ζ = 1": [39, 40, 42, 59, 65, 68, 77, 80, 85, 95, 99, 108, 115, 124, 156, 158, 161, 204, 206, 211, 226, 228, 235, 283, 284, 294, 298, 302, 328, 331, 339, 349, 361, 361, 370, 381, 392, 429, 448, 449, 523, 529, 530, 537, 580, 581, 625, 646, 769, 770, 790, 802, 803, 826, 844, 844, 915, 929, 935, 952, 1667, 1676, 1702, 1702, 3199, 3215, 3229, 3247, 3263, 3274, 3298, 3330]}, "(0, ζ, 0)": {"ζ = 0": [0, 0, 0, 54, 65, 66, 70, 83, 86, 97, 98, 103, 104, 110, 148, 155, 173, 190, 206, 207, 212, 220, 280, 280, 288, 301, 310, 317, 318, 328, 346, 348, 355, 373, 377, 388, 390, 392, 402, 439, 522, 535, 545, 570, 575, 599, 610, 630, 742, 749, 799, 824, 826, 830, 839, 856, 912, 920, 939, 947, 1672, 1681, 1695, 1700, 3201, 3219, 3223, 3239, 3249, 3261, 3292, 3316], "ζ = 1/2*": [35, 46, 52, 56, 63, 67, 72, 83, 85, 99, 100, 102, 114, 131, 132, 145, 164, 204, 204, 207, 216, 220, 251, 285, 289, 292, 302, 319, 321, 335, 338, 340, 362, 366, 374, 380, 392, 408, 428, 449, 509, 525, 551, 565, 581, 592, 614, 628, 752, 754, 809, 811, 829, 829, 835, 847, 913, 928, 935, 948, 1669, 1678, 1695, 1704, 3208, 3215, 3219, 3248, 3262, 3263, 3284, 3321], "ζ = 1": [39, 40, 42, 59, 65, 68, 77, 80, 85, 95, 99, 108, 115, 124, 156, 158, 161, 204, 206, 211, 226, 228, 235, 283, 284, 294, 298, 302, 328, 331, 339, 349, 361, 361, 370, 381, 392, 429, 448, 449, 523, 529, 530, 537, 580, 581, 625, 646, 769, 770, 790, 802, 803, 826, 844, 844, 915, 929, 935, 952, 1667, 1676, 1702, 1702, 3199, 3215, 3229, 3247, 3263, 3274, 3298, 3330]}, "(0, 0, ζ)": {"ζ = 0": [0, 0, 0, 54, 65, 66, 77, 83, 86, 95, 97, 101, 103, 104, 147, 155, 167, 187, 206, 207, 211, 220, 280, 280, 288, 294, 310, 317, 318, 344, 347, 348, 355, 373, 382, 388, 391, 402, 433, 439, 522, 541, 545, 567, 577, 588, 612, 625, 742, 749, 786, 799, 824, 826, 830, 839, 912, 920, 940, 943, 1681, 1686, 1695, 1700, 3201, 3221, 3223, 3227, 3249, 3275, 3309, 3316], "ζ = 1/4*": [19, 28, 40, 52, 60, 64, 77, 82, 89, 93, 96, 96, 103, 120, 146, 150, 161, 181, 208, 210, 211, 225, 275, 275, 290, 293, 314, 319, 320, 339, 347, 356, 363, 370, 379, 380, 390, 396, 436, 448, 508, 529, 557, 575, 579, 589, 612, 622, 743, 748, 787, 796, 824, 829, 830, 838, 917, 922, 938, 940, 1682, 1686, 1696, 1699, 3204, 3217, 3225, 3227, 3253, 3271, 3310, 3315], "ζ = 1/2": [39, 39, 46, 46, 62, 62, 82, 82, 89, 89, 98, 98, 117, 117, 137, 137, 172, 172, 211, 211, 220, 220, 271, 271, 292, 292, 318, 318, 332, 332, 355, 355, 369, 369, 372, 372, 390, 390, 448, 448, 509, 509, 571, 571, 587, 587, 616, 616, 745, 745, 790, 790, 826, 826, 835, 835, 924, 924, 935, 935, 1685, 1685, 1697, 1697, 3210, 3210, 3227, 3227, 3261, 3261, 3313, 3313]}}, "density_of_states": {"bin_width_cm-1": 200, "percent_of_modes": [25, 27, 12, 6, 13, 0, 0, 0, 6, 0, 0, 0, 0, 0, 0, 0, 11]}, "mean_frequency_cm-1": 783, "mean_frequency_by_element_cm-1": {"Cs": 63, "Al": 441, "O": 462, "H": 1701, "F": 290}, "debye_temperature_of_the_mean_frequency_K": 1502, "widest_gap_cm-1": 1494, "branch_groups": [{"branches": 40, "range_cm-1": [0, 454], "kinetic_energy_percent": {"F": 52, "O": 24, "Cs": 15}}, {"branches": 6, "range_cm-1": [504, 602], "kinetic_energy_percent": {"F": 41, "Al": 35, "O": 20}}, {"branches": 2, "range_cm-1": [609, 646], "kinetic_energy_percent": {"Al": 55, "F": 37}}, {"branches": 2, "range_cm-1": [742, 776], "kinetic_energy_percent": {"H": 94}}, {"branches": 6, "range_cm-1": [786, 857], "kinetic_energy_percent": {"H": 95}}, {"branches": 4, "range_cm-1": [912, 953], "kinetic_energy_percent": {"H": 94}}, {"branches": 2, "range_cm-1": [1667, 1687], "kinetic_energy_percent": {"H": 93}}, {"branches": 2, "range_cm-1": [1694, 1705], "kinetic_energy_percent": {"H": 94}}, {"branches": 8, "range_cm-1": [3199, 3331], "kinetic_energy_percent": {"H": 94}}], "zero_point_energy_meV_per_atom": 145.6, "vibrational_free_energy_meV_per_atom": {"50 K": 145, "100 K": 143, "200 K": 133, "298 K": 118, "600 K": 41, "1000 K": -107}, "vibrational_entropy_J_per_K_mol_atoms": {"50 K": 2.3, "100 K": 6.0, "200 K": 12.6, "298 K": 18.0, "600 K": 30.1, "1000 K": 40.6}, "isochoric_heat_capacity_J_per_K_mol_atoms": {"50 K": 3.7, "100 K": 7.1, "200 K": 12.1, "298 K": 15.1, "600 K": 19.3, "1000 K": 21.4}, "isochoric_specific_heat_at_298_K_J_per_g_K": 0.666, "mean_on_site_force_constant_N_per_m": {"Cs": 38, "Al": 381, "O": 582, "H": 244, "F": 124}, "rms_displacement_along_one_axis_at_298_K_Å": {"Cs": 0.145, "Al": 0.111, "O": 0.144, "H": 0.168, "F": 0.143}, "rms_displacement_along_one_axis_at_0_K_Å": {"Cs": 0.048, "Al": 0.05, "O": 0.07, "H": 0.129, "F": 0.069}, "rms_displacement_by_axis_at_298_K_Å": {"Cs": {"a": 0.15, "b": 0.135, "c": 0.155}, "Al": {"a": 0.097, "b": 0.124, "c": 0.107}, "O": {"a": 0.134, "b": 0.175, "c": 0.127}, "H": {"a": 0.158, "b": 0.187, "c": 0.16}, "F": {"a": 0.128, "b": 0.15, "c": 0.144}}}, "ground_state": {"method": "r²SCAN", "program": "dft", "energy_above_hull_meV_per_atom": 0, "magnetic_order": "none"}, "notes_on_the_results": {"notes": ["The zone's boundary is listed only where a wave doubles the cell. The softest mode there has 64% of its kinetic energy on Cs and 26% on F."]}, "run_times": {"this_property": ["r²SCAN single point, 41 runs (24 atoms, 32 k-points): 14 to 23 s each on 4 vCPUs (AMD EPYC), summing to 13 min.", "r²SCAN single point, 133 runs (48 atoms, 16 k-points): 8 to 20 s each on 16 vCPUs, summing to 26 min.", "r²SCAN DFPT permittivity and Born charges with their ground state (24 atoms, 36 k-points, further k-points of its own for the field's response): 15 s on 16 vCPUs (AMD EPYC).", "phonopy, phonon spectrum and thermal properties from given force constants (24 atoms): 46 s on 4 vCPUs (Intel Xeon).", "phonopy, phonon density of states from given force constants (24 atoms): 19 s on 4 vCPUs (Intel Xeon).", "phonopy, phonon dispersion from given force constants (24 atoms): 2 s on 4 vCPUs (Intel Xeon).", "Together these used 8.1 vCPU-hours."]}}